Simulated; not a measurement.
{"material": "amorphous SiO₂/largely crystalline HfO₂ with an oxide layer of 75% Pa and 25% Nb", "family": "dipole layers between amorphous silica and largely crystalline hafnia", "design": {"dopant": "Nb", "codopant": "Pa", "share": 75}, "added_cations_1e14_per_cm2": {"Nb": 1.81, "Pa": 5.44}, "method": "Learned potentials made this structure. NEP89 quenched the two films, and PET-MAD relaxed them, and then, with every mass set to 25 u, melted the middle of the stack at 5000 K, held it at 3200 K for 4.5 ps, cooled it to 1400 K in 9 ps and then to 100 K, and relaxed it. r²SCAN at 500 eV (PAW, Γ point, dipole correction) then relaxed it for up to 12 steps, towards 0.12 eV/Å. Atoms tagged 0 stayed where the potentials put them, and those tagged 2 moved as one body. The undoped stacks' and crystalline oxides' values were calculated beforehand in the DFT code, with the same PAW files. A threshold shift is the vacuum step of a blank, which is the same stack with a layer of HfO₂, less this stack's.", "check_against_measurements": "This method missed its check: for six elements, differences between mean shifts were 0.32 V off, where 0.25 was allowed and predicting no change gives 0.44. That supports a large change's direction, and not its size. The other quantities are unchecked. No measured shift was compared for Nb. No measured shift was compared for Pa.", "limits": "There is no silicon channel, gate metal or fixed charge, and the layer was put at the interface by hand. The potentials have no explicit long-range electrostatics. PET-MAD's energies favour large dipoles more than r²SCAN's do, so it probably exaggerates differences between layers. The slab's free faces can set its gap. The melt's height is fixed by an assumed volume for each oxide, which the added thickness mostly repeats.", "note": "This is one small glass. Its step scatters from glass to glass by 0.6 to 1.2 V, depending on the layer, so only the mean of many is a prediction. A state's shares are as the DFT code divides it among the atoms, and another division would give other shares.", "zero_of_the_shifts": "The blank only adds HfO₂ to HfO₂, which should shift nothing, yet its vacuum step lies 0.26 ± 0.05 V from that of the stack with no layer, for an unknown cause. So the zero of these shifts is unsure by about that much, and those from the blank were mostly more negative than the measured ones. This layer's mean shift is negative from the blank and positive from the stack with no layer, so the calculation doesn't show which way it moves a threshold.", "threshold_shift_of_all_cells_V": {"mean": -0.155, "standard_error": 0.06, "cells": 128, "mean_from_the_stack_with_no_layer": 0.11}, "r2SCAN": {"vacuum_step_hafnia_less_silica_eV": -1.783, "slab_gap_eV": 3.017, "highest_filled_state_shares": {"O": 0.95, "Si": 0.03, "Hf": 0.0, "Pa": 0.02, "Nb": 0.0}, "lowest_empty_state_shares": {"O": 0.09, "Si": 0.0, "Hf": 0.0, "Pa": 0.9, "Nb": 0.0}, "threshold_shift_V": 0.553, "largest_force_left_eV_per_angstrom": 0.071, "dopants": {"Nb": {"effective_coordination_number": 4.4, "oxygen_bond_angstrom": 1.899, "share_of_its_oxygens_on_Si": 0.22, "share_of_its_oxygens_on_Hf": 0.11}, "Pa": {"effective_coordination_number": 4.98, "oxygen_bond_angstrom": 2.126, "share_of_its_oxygens_on_Si": 0.16, "share_of_its_oxygens_on_Hf": 0.4}}, "Si_O_Si_bridges": 45, "oxygens_on_one_Si": 6, "O_O_bonds": 0}, "structure_from_the_learned_potentials": {"cell_angstrom": [10.5, 10.5, 30.0], "elements": "O Si O O Si Si O O O O O Si O Si O Si O O Si O O O O Si Si O Si O Si O Si O O O Si Si O O Si O O O Si O Si O Si Si Si O O O Si Si O O O Si O O O O O O O Si O O O O O O O O O Hf Hf O O O O O O O O Hf O O O O O O O Hf O O O O O O Hf Hf O O O O Hf O Hf Hf O O O Hf Hf O O O O Hf O O O Hf O Hf O O O Hf Hf Hf O Hf O Hf O Hf Hf Hf Hf O O Hf O O O O O O Pa O O O O Nb Pa Pa O O Pa O O Pa O O O Pa Nb O O O", "tags": "1000001100100110001011011011110010101011100100010011000011100010000010102122111222221221122212122111122111111221111212211121222222222211112211111111111111111111111111111111", "positions_angstrom": [[8.383, 9.449, 9.777], [5.124, 1.172, 6.379], [5.323, 3.706, 8.717], [8.865, 1.651, 6.082], [7.66, 2.62, 6.6], [10.136, 1.412, 7.052], [5.138, 1.412, 15.696], [4.462, 0.719, 13.167], [8.237, 4.099, 6.348], [4.528, 6.225, 8.723], [0.29, 0.589, 12.081], [8.641, 9.618, 8.208], [7.549, 8.554, 5.357], [3.276, 0.706, 12.123], [4.761, 4.048, 12.588], [0.167, 6.698, 8.743], [8.772, 8.165, 7.506], [3.753, 8.69, 9.184], [2.803, 9.934, 9.552], [9.89, 0.076, 7.93], [9.411, 4.246, 10.228], [6.567, 2.414, 13.333], [0.75, 8.021, 7.946], [9.642, 7.251, 11.707], [0.99, 9.651, 11.871], [2.434, 0.303, 8.242], [7.241, 8.752, 10.719], [8.124, 7.815, 11.715], [2.27, 3.472, 11.049], [3.277, 4.166, 10.02], [5.025, 7.752, 8.767], [9.002, 6.321, 5.538], [6.056, 2.298, 10.617], [10.246, 2.674, 8.08], [9.455, 1.474, 11.99], [6.013, 2.256, 8.914], [9.531, 3.03, 12.57], [3.163, 4.462, 7.319], [10.062, 2.868, 9.672], [1.98, 4.619, 12.162], [6.371, 9.833, 11.487], [3.552, 1.296, 5.998], [1.809, 5.321, 7.017], [0.143, 8.357, 12.389], [9.44, 5.14, 6.566], [1.423, 5.681, 8.57], [2.34, 0.419, 6.633], [8.935, 4.369, 11.795], [8.935, 7.883, 5.898], [7.305, 10.165, 7.484], [3.621, 0.386, 10.57], [2.786, 2.271, 12.048], [4.047, 4.688, 8.711], [1.264, 8.144, 6.397], [5.156, 1.198, 8.017], [0.493, 4.634, 6.297], [6.246, 7.851, 9.812], [6.118, 3.274, 12.027], [9.209, 1.678, 10.381], [9.471, 5.82, 8.044], [0.996, 1.225, 6.227], [10.416, 8.448, 5.494], [9.541, 5.768, 12.395], [2.024, 6.709, 6.151], [6.22, 2.295, 5.888], [6.49, 9.203, 6.436], [7.465, 2.416, 8.205], [5.609, 8.139, 7.291], [10.233, 7.075, 10.215], [2.268, 9.375, 6.11], [1.073, 2.826, 10.224], [5.518, 10.246, 5.701], [4.465, 4.917, 24.593], [1.727, 1.629, 17.165], [6.949, 10.166, 22.826], [8.424, 3.166, 24.212], [9.544, 6.637, 20.466], [5.484, 8.421, 21.005], [9.971, 8.394, 16.935], [1.7, 3.163, 22.827], [4.467, 8.415, 24.59], [6.946, 3.167, 22.83], [9.672, 3.174, 22.625], [4.468, 1.416, 24.59], [0.35, 4.888, 20.939], [5.834, 4.917, 23.12], [4.425, 10.168, 22.633], [5.86, 8.618, 14.003], [5.865, 6.704, 19.13], [1.7, 6.662, 22.829], [2.025, 1.411, 24.64], [9.719, 1.418, 24.579], [8.052, 3.155, 19.057], [0.586, 4.913, 23.112], [0.202, 10.273, 18.848], [7.279, 8.417, 24.641], [2.024, 4.91, 24.642], [0.357, 1.413, 20.916], [7.305, 1.388, 17.256], [5.589, 1.498, 20.992], [1.668, 1.439, 19.244], [0.589, 8.412, 23.109], [4.421, 6.668, 22.634], [8.344, 1.414, 20.83], [8.327, 4.994, 20.729], [5.573, 10.208, 19.136], [6.886, 1.448, 19.368], [7.806, 9.723, 15.141], [6.75, 8.525, 19.303], [0.59, 1.412, 23.109], [7.28, 1.415, 24.64], [8.314, 8.294, 20.571], [6.718, 4.63, 17.075], [9.514, 10.168, 20.544], [4.211, 3.139, 20.518], [2.025, 8.414, 24.64], [8.107, 10.223, 19.042], [6.948, 6.666, 22.83], [1.702, 10.163, 22.824], [1.692, 4.827, 19.313], [4.2, 4.307, 15.614], [2.814, 3.155, 19.017], [9.718, 4.918, 24.586], [9.444, 3.183, 20.516], [9.72, 8.414, 24.581], [8.425, 6.664, 24.214], [4.42, 3.171, 22.635], [9.672, 6.667, 22.625], [7.278, 4.916, 24.643], [3.17, 3.162, 24.219], [8.426, 10.164, 24.21], [5.837, 1.415, 23.118], [9.675, 10.166, 22.625], [3.172, 10.162, 24.216], [0.344, 8.489, 20.872], [1.534, 8.591, 18.923], [3.398, 5.92, 18.654], [4.289, 6.558, 20.475], [3.172, 6.662, 24.219], [5.838, 8.416, 23.118], [4.11, 10.101, 20.498], [0.264, 3.199, 18.889], [2.182, 7.855, 17.15], [6.92, 4.868, 19.176], [1.916, 3.23, 14.596], [8.413, 0.578, 12.783], [1.443, 9.446, 10.313], [0.527, 6.642, 19.0], [2.754, 6.01, 14.359], [7.117, 8.653, 17.296], [0.576, 2.981, 16.317], [5.511, 3.045, 18.838], [7.31, 4.376, 11.794], [8.475, 6.297, 18.575], [9.499, 4.465, 16.086], [6.702, 7.96, 15.51], [8.799, 10.342, 16.881], [9.706, 6.376, 16.773], [3.082, 1.391, 20.778], [2.361, 9.967, 12.679], [3.297, 6.191, 16.49], [5.174, 7.106, 16.205], [3.036, 8.186, 20.286], [6.446, 0.208, 13.46], [2.753, 10.23, 18.937], [9.804, 1.315, 15.854], [1.422, 5.007, 17.079], [5.861, 2.987, 16.355], [3.119, 4.322, 13.694], [5.61, 4.808, 20.875], [3.044, 4.913, 20.881], [8.136, 6.794, 15.295]]}, "structure_after_r2SCAN": {"cell_angstrom": [10.5, 10.5, 30.0], "elements": "O Si O O Si Si O O O O O Si O Si O Si O O Si O O O O Si Si O Si O Si O Si O O O Si Si O O Si O O O Si O Si O Si Si Si O O O Si Si O O O Si O O O O O O O Si O O O O O O O O O Hf Hf O O O O O O O O Hf O O O O O O O Hf O O O O O O Hf Hf O O O O Hf O Hf Hf O O O Hf Hf O O O O Hf O O O Hf O Hf O O O Hf Hf Hf O Hf O Hf O Hf Hf Hf Hf O O Hf O O O O O O Pa O O O O Nb Pa Pa O O Pa O O Pa O O O Pa Nb O O O", "tags": "1000001100100110001011011011110010101011100100010011000011100010000010102122111222221221122212122111122111111221111212211121222222222211112211111111111111111111111111111111", "positions_angstrom": [[8.385, 9.432, 9.78], [5.124, 1.172, 6.379], [5.323, 3.706, 8.717], [8.865, 1.651, 6.082], [7.66, 2.62, 6.6], [10.136, 1.412, 7.052], [5.84, 1.003, 15.554], [4.626, 0.622, 13.107], [8.237, 4.099, 6.348], [4.528, 6.225, 8.723], [0.364, 0.57, 12.152], [8.641, 9.618, 8.208], [7.549, 8.554, 5.357], [3.405, 0.641, 12.106], [4.96, 3.985, 12.47], [0.167, 6.698, 8.743], [8.772, 8.165, 7.506], [3.753, 8.69, 9.184], [2.815, 9.934, 9.54], [9.89, 0.076, 7.93], [9.578, 4.229, 10.232], [6.695, 2.312, 13.346], [0.75, 8.021, 7.946], [9.712, 7.227, 11.71], [1.056, 9.638, 11.892], [2.434, 0.303, 8.242], [7.275, 8.683, 10.712], [8.179, 7.743, 11.695], [2.351, 3.408, 11.059], [3.278, 4.196, 10.03], [5.025, 7.752, 8.767], [9.002, 6.321, 5.538], [6.143, 2.237, 10.597], [10.246, 2.674, 8.08], [9.53, 1.439, 11.972], [6.013, 2.256, 8.914], [9.649, 2.986, 12.562], [3.163, 4.462, 7.319], [10.168, 2.83, 9.673], [2.089, 4.494, 12.251], [6.399, 9.713, 11.554], [3.552, 1.296, 5.998], [1.809, 5.321, 7.017], [0.2, 8.341, 12.41], [9.44, 5.14, 6.566], [1.423, 5.681, 8.57], [2.34, 0.419, 6.633], [9.083, 4.33, 11.786], [8.935, 7.883, 5.898], [7.305, 10.165, 7.484], [3.685, 0.354, 10.542], [2.957, 2.224, 12.029], [4.047, 4.688, 8.711], [1.264, 8.144, 6.397], [5.156, 1.198, 8.017], [0.493, 4.634, 6.297], [6.257, 7.817, 9.805], [6.306, 3.153, 12.005], [9.298, 1.652, 10.37], [9.471, 5.82, 8.044], [0.996, 1.225, 6.227], [10.416, 8.448, 5.494], [9.664, 5.736, 12.38], [2.024, 6.709, 6.151], [6.22, 2.295, 5.888], [6.49, 9.203, 6.436], [7.465, 2.416, 8.205], [5.609, 8.139, 7.291], [10.278, 7.088, 10.216], [2.268, 9.375, 6.11], [1.176, 2.72, 10.237], [5.518, 10.246, 5.701], [5.4, 4.528, 24.475], [2.49, 1.235, 17.101], [7.884, 9.777, 22.708], [9.359, 2.778, 24.094], [10.414, 6.281, 20.372], [6.448, 8.027, 20.881], [10.671, 8.16, 16.717], [2.634, 2.774, 22.709], [5.402, 8.026, 24.472], [7.881, 2.778, 22.712], [10.606, 2.786, 22.507], [5.402, 1.027, 24.472], [1.244, 4.515, 20.828], [6.769, 4.528, 23.002], [5.359, 9.779, 22.515], [6.278, 8.369, 14.002], [6.696, 6.325, 18.998], [2.634, 6.274, 22.711], [2.96, 1.022, 24.522], [10.654, 1.029, 24.461], [8.912, 2.782, 18.949], [1.521, 4.525, 22.994], [1.176, 9.825, 18.816], [8.214, 8.028, 24.523], [2.959, 4.522, 24.524], [1.261, 1.046, 20.803], [7.968, 1.075, 17.118], [6.498, 1.114, 20.874], [2.583, 1.01, 19.149], [1.524, 8.023, 22.991], [5.356, 6.28, 22.516], [9.239, 1.016, 20.692], [9.226, 4.626, 20.579], [6.513, 9.795, 19.033], [7.753, 1.071, 19.245], [8.27, 9.543, 14.958], [7.681, 8.097, 19.164], [1.524, 1.024, 22.991], [8.215, 1.026, 24.522], [9.231, 7.976, 20.461], [7.425, 4.247, 16.966], [10.416, 9.795, 20.416], [5.093, 2.762, 20.41], [2.96, 8.025, 24.522], [9.041, 9.886, 18.829], [7.883, 6.277, 22.712], [2.637, 9.775, 22.706], [2.568, 4.48, 19.23], [4.805, 4.05, 15.534], [3.662, 2.796, 18.936], [10.652, 4.53, 24.468], [10.32, 2.799, 20.408], [10.654, 8.026, 24.463], [9.36, 6.276, 24.095], [5.354, 2.783, 22.517], [10.607, 6.278, 22.506], [8.212, 4.527, 24.525], [4.105, 2.773, 24.101], [9.36, 9.776, 24.092], [6.771, 1.027, 23.0], [10.61, 9.778, 22.506], [4.106, 9.773, 24.098], [1.26, 8.077, 20.796], [2.466, 8.195, 18.916], [4.141, 5.718, 18.6], [5.185, 6.194, 20.382], [4.106, 6.273, 24.101], [6.772, 8.028, 23.0], [5.059, 9.722, 20.396], [1.121, 2.816, 18.784], [2.895, 7.534, 17.039], [7.789, 4.507, 19.046], [2.458, 2.914, 14.605], [8.432, 0.54, 12.669], [1.464, 9.464, 10.325], [1.316, 6.299, 18.874], [3.154, 5.789, 14.403], [7.887, 8.362, 17.124], [1.321, 2.672, 16.414], [6.347, 2.656, 18.723], [7.466, 4.283, 11.785], [9.231, 6.088, 18.481], [10.278, 4.252, 16.211], [7.377, 7.696, 15.345], [9.406, 10.04, 16.64], [10.496, 6.187, 16.664], [4.002, 1.001, 20.663], [2.448, 9.938, 12.677], [4.051, 5.917, 16.408], [5.975, 6.767, 16.162], [3.967, 7.854, 20.291], [6.579, 0.018, 13.505], [3.711, 9.83, 18.832], [10.473, 1.105, 15.857], [2.264, 4.646, 17.047], [6.494, 2.672, 16.228], [3.415, 4.14, 13.602], [6.522, 4.429, 20.746], [3.956, 4.542, 20.771], [8.87, 6.584, 15.162]]}, "run_times": ["melt and quench of 2 cells with the learned potential PET-MAD, 64 runs (172 atoms): 2,257 to 5,533 s each on 4 vCPUs (AMD EPYC, Intel Xeon).", "r²SCAN relaxation, 128 runs (172 atoms): 308 to 2,374 s each on 16 vCPUs (AMD EPYC, Intel Xeon).", "HSE06 single point, 4 runs (172 atoms): 555 to 691 s each on 16 vCPUs (AMD EPYC)."]}